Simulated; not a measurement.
{"formula": "EuS", "space_group": "Fm-3m", "property": "the optical frequencies, with the atoms that move in each", "method": {"name": "lattice dynamics at Γ, starting from the crystal as relaxed in r²SCAN+D4", "program": "our DFT code", "run_in": "r²SCAN+D4", "as_run": ["Our DFT code calculated the vibrations at Γ from displacements in r²SCAN+D4, for the relaxed crystal, in its magnetic order."], "in_general": "The harmonic frequencies at the zone centre of the primitive cell are calculated in the ground state's own method and magnetic order, for a metal or an insulator. They leave out the longitudinal shift, anharmonicity and the rest of the zone, so they can't show that a crystal is stable. Against 15 or more crystals' measurements, r²SCAN's and HSE06's highest frequency was typically 2 or 3% off, more if soft. Our DFT code gives the force constants, or VASP the forces on displaced atoms, from which our own scripts take them. The scripts impose the crystal's symmetry and the acoustic sum rule, and find the modes.", "caveats": ["The ground state's runs didn't search the filling of the open d or f shell, so a state of lower energy, perhaps with a gap, may have been missed."]}, "notes": ["Our DFT code calculated the vibrations at Γ from displacements in r²SCAN+D4, for the relaxed crystal, in its magnetic order."], "values": {"lowest_optical_vibration_at_Γ_in_cm⁻¹": 201, "highest_vibration_at_Γ_without_the_longitudinal_shift_in_cm⁻¹": 201}, "structure": {"cell": {"a": 5.85}, "sites": [["Eu", "4a", 0, 0, 0], ["S", "4b", 0.5, 0.5, 0.5]], "relaxed_in": "r²SCAN+D4", "starting_structure": "a measured one from the Crystallography Open Database"}, "notes_on_the_results": {"notes": ["Optical vibrations at Γ in cm⁻¹: 201 (×3). Its kinetic energy is 83% S and 17% Eu.", "Each element's frequency in cm⁻¹, if one of its atoms moved in every primitive cell, all in step, with the other atoms held, as a root mean square over sites and directions: Eu 84 and S 183. The root mean square of all the frequencies at Γ, with the three acoustic ones as zero, is 142 cm⁻¹."]}, "run_times": {"this_calculation": ["Our DFT code, r²SCAN+D4 finite-difference Γ-point phonons with their ground state (2 atoms, 16×16×16 k-mesh, spin-polarised): 34 s on 16 vCPUs (Intel Xeon)."]}}